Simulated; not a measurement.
{"material": "amorphous Ti₀.₈P₀.₂O₂.₁ on Ge", "family": "amorphous insulators on silicon, germanium and other cubic channels", "design": {"channel": "Ge", "host": "Ti", "guest": "P", "share": 0.2, "nitrogen": 0}, "what": "band alignment of amorphous Ti₀.₈P₀.₂O₂.₁ and Ge(001), as the mean of 10 stacks", "method": "A stack is periodic, with two abrupt interfaces on Ge(001), and has no native oxide, interlayer or hydrogen. No fixed charge is added. The insulator has just enough extra anions to take the electrons of the faces' cut bonds. The insulator was melted and quenched between the faces by the learned potential PET-MAD, with every mass set to 25 u, under restraints that keep the channel whole, its back bonds free of anions, the anions apart and the film unpolarised. Then r²SCAN relaxed it for up to about eight steps at one k-point, with the channel's inner planes held, and lined up the two sides by the potentials at their atoms. The insulator's edges are medians over 6 cells of the glass alone, which PET-MAD quenched and r²SCAN relaxed. They are from PBE0 with 1/ε∞ of exact exchange, in one snapshot of PET-MAD's zero-point and 300 K vibrations. The channel's edges are HSE06's at r²SCAN's lattice, with the valence edge raised as spin–orbit coupling raises r²SCAN's. The code is our DFT code, but for the channel's lattice and spin–orbit shift and the glass's ε∞, which are VASP's. VASP is version 6.6.1, in our patched build r9 for the channel, and our patched build r10 for the permittivity. Stacks and cells of the glass are tested by their structures, with limits of our own, and those that fail are left out of the means. A stack fails if no chain of bonds leads through its insulator, if it holds a molecule of N₂, or if it partly crystallised. A cell of the glass fails for either of the last two reasons, and also counts as partly crystallised if neighbouring cations' bond-order vectors q₆ overlap by over 0.5 on average. One with a bond between two anions is also run in r²SCAN on 2×2×2 k-points, and fails unless it has a gap of at least 0.5 eV there. Any that fail several tests are counted under only one. The method's own check against measurements was made without these tests. In 5 of the 6 cells of the glass that count, the conduction edge passes over a different number of empty levels in the snapshot than at rest, so its shift with the vibrations is partly a change of level. PET-MAD gives forces in two ways, as the gradient of its energy and by a quicker direct prediction, which needn't agree with it. The glass alone was quenched with the gradient. The stacks, and the glasses in the method's own check against measurements, were quenched with the direct forces. On average, the middles of the stacks' films are 100% as dense as the glass. In 3 of the 10 stacks that count, the potential bends inside the channel as if that had lost electrons to the film. The optical permittivity is from r²SCAN in VASP.", "check_against_measurements": {"summary": "This method failed its check, against internal photoemission from one group on 12 channels and photoemission from seven groups on silicon. Between channels, a change in the insulator's conduction edge over the channel's valence edge was 0.68 eV off (root mean square), where 0.5 was allowed and predicting no change gives 0.70. A change of insulator was 0.69 eV off for electrons, against 0.64, and 0.87 for holes, against 0.92. Without silica, both were about twice as far off as predicting no change. Against internal photoemission, the conduction edges of insulators other than silica lay 0.5 eV too low on silicon, on average, and 0.5 eV too high on germanium. Barriers for holes were 0.7 eV too high on average, and Al₂O₃'s and HfO₂'s on silicon 0.9 to 2.3 eV too high. Nine of the alloy channels weren't compared, SiGe among them. The channel's gap, which the barrier for electrons subtracts, is unchecked, as are the density, the permittivity and the bonds.", "properties": {}}, "caveats": ["The potential feels no long-range field, and it sets where the ions near the interface end up, and so the interface's dipole. Melting eight pairs again in r²SCAN moved their mean barriers by up to 0.7 eV, and the standard errors leave that out.", "A stack has a gap if r²SCAN gives it over 0.3 eV at its one k-point. The others are averaged in, and the mean is unsound if they are the majority.", "By our own rule, a cell is partly crystallised if its cations' strongest Bragg peak is over half a perfect crystal's. Glassy ones have 0.15 to 0.4 of it, and some lie between.", "The hybrid's gaps of these glasses can miss those of real films by about 2 eV either way. Silica's is 9.9 eV against a measured 8.9 (Afanas'ev and Stesmans, 2000)."], "percent_of_stacks_with_a_gap": 100.0, "channel_gap_ev": 0.618, "values": {"electron_barrier_ev": null, "hole_barrier_ev": null, "insulator_gap_ev": 5.434, "density_g_cm3": 2.777, "optical_permittivity": 3.608}, "standard_errors_of_sampling": {"electron_barrier_ev": null, "hole_barrier_ev": null, "insulator_gap_ev": 0.065, "density_g_cm3": 0.029, "optical_permittivity": 0.035}, "standard_deviation_between_stacks_ev": null, "with_the_glass_edges_from": {"r2scan": {"electron_barrier_ev": null, "hole_barrier_ev": null}, "hse06": {"electron_barrier_ev": null, "hole_barrier_ev": null}, "dielectric_dependent_pbe0_at_rest": {"electron_barrier_ev": null, "hole_barrier_ev": null}}, "tests_of_the_structures": {"stacks": {"calculated": 10, "passed": 10}, "cells_of_the_glass": {"calculated": 6, "passed": 6}}, "definitions": "The barrier for holes is the channel's valence edge less the insulator's, and that for electrons is the insulator's conduction edge less the channel's. By our own rule, the glass's valence edge passes over one filled level for every 20 anions, which in oxides usually puts it 0.2 to 0.7 eV under the highest, and with nitrogen can put it further. Its conduction edge passes over up to as many empty levels that are spread over fewer than ten atoms.", "notes_on_the_results": {"why_null": "Values of electron_barrier_ev, hole_barrier_ev and standard_deviation_between_stacks_ev that aren't known to be sound are left out."}, "run_times": ["r²SCAN and HSE06 on the channel's crystal in our DFT code (8 atoms): 44 s on 16 vCPUs (Intel Xeon).", "melt and quench of the insulator on the channel with PET-MAD, 10 runs (228 atoms): 474 to 2,053 s each on 16 vCPUs (AMD EPYC, Intel Xeon).", "r²SCAN relaxation of the stack in our DFT code, 10 runs (228 atoms): 266 to 1,125 s each on 16 vCPUs (AMD EPYC, Intel Xeon).", "melt, quench and vibrations of the glass with PET-MAD, on its energy's gradient, 6 runs (93 atoms): 2,899 to 3,163 s each on 4 vCPUs (AMD EPYC).", "r²SCAN relaxation of the glass in our DFT code, 6 runs (93 atoms): 155 to 755 s each on 16 vCPUs (AMD EPYC, Intel Xeon).", "levels of the glass in our DFT code, once with HSE06 and twice with dielectric-dependent PBE0, 6 runs (93 atoms): 231 to 374 s each on 16 vCPUs (AMD EPYC, Intel Xeon)."]}